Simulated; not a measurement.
{"formula": "NiCuZn4", "space_group": "C2/m", "property": "electric field gradients and quadrupole couplings", "method": {"name": "r²SCAN", "program": "our DFT code", "known_error": "In our tests on 74 crystals, 83 quadrupole couplings of various elements lay typically 10% from the measured ones, and within 25% four times in five, though small ones can be far off."}, "notes": ["The gradients are for atoms at rest. Vzz is the tensor's principal value of largest size. A coupling is the size of eQVzz/h, for the isotope's tabulated quadrupole moment Q (Stone, IAEA, INDC(NDS)-0833, 2021). A site's number counts its element's sites in the structure's order.", "The gradient at Ni is less sure than the known error says. In our repeats of gradients over 0.3 × 10²¹ V/m² that passed our other checks, our DFT code's and VASP's sizes differed by over a quarter at 17 of 48 sites of Ni and 12 of 44 of Ir, against 4% of all others."], "caution": "Some of these results are doubtful; see the notes after them.", "structure": {"cell": {"a": 9.166, "b": 2.979, "c": 5.853, "beta": 108.69}, "sites": [["Ni", "2a", 0, 0, 0], ["Cu", "2c", 0, 0, 0.5], ["Zn", "4i", 0.3393, 0, 0.6763], ["Zn", "4i", 0.3422, 0, 0.1645]], "relaxed_in": "r²SCAN", "starting_structure": "a calculated one from the Alexandria database"}, "values": {"sites": {"Ni": {"Vzz_1e21_V_per_m2": -0.97, "asymmetry": 0.69, "isotope": "61Ni", "quadrupole_coupling_size_MHz": 3.81, "highest_NQR_line_MHz": 2.05}, "Cu": {"Vzz_1e21_V_per_m2": -1.43, "asymmetry": 0.14, "Vzz_axis": "at 49° to its shortest bond (to Zn)", "isotope": "63Cu", "quadrupole_coupling_size_MHz": 7.61, "highest_NQR_line_MHz": 3.81}, "Zn1": {"Vzz_1e21_V_per_m2": 1.06, "asymmetry": 0.86, "isotope": "67Zn", "quadrupole_coupling_size_MHz": 3.11, "highest_NQR_line_MHz": 0.844}, "Zn2": {"Vzz_1e21_V_per_m2": -0.99, "asymmetry": 0.95, "isotope": "67Zn", "quadrupole_coupling_size_MHz": 2.93, "highest_NQR_line_MHz": 0.781}}}, "ground_state": {"method": "r²SCAN", "program": "our DFT code", "energy_above_hull_meV_per_atom": 47, "magnetic_order": "none"}, "notes_on_the_results": {"notes": ["By Löwdin's projections, Cu's d orbitals hold 9.83 electrons, and dxy + dx²−y² − (dxz + dyz)/2 − dz² is 0.00, with z along the axis of Vzz. These counts move charge from anions to cations, so they compare only between sites with like neighbours, and to about 0.03 electron. A positive imbalance makes Vzz more positive, but uneven p orbitals, which aren't counted, often outweigh it.", "At Ni, Zn1 and Zn2, a coarser mesh of k-points may change the gradient by up to a quarter, or by 0.04 × 10²¹ V/m² where it is small.", "Where the asymmetry is near 1, Vzz's sign and axis say little.", "The remaining notes are on the crystal's structure and ground state.", "The crystal's relaxation moved far from the starting structure."]}, "run_times": {"this_property": ["Our DFT code, r²SCAN single point with electric field gradients, 2 runs (6 atoms): 16 s (2,646 k-points) and 38 s (5,670 k-points) on 16 vCPUs (AMD EPYC).", "Our DFT code, r²SCAN single point (6 atoms, 1,152 k-points): 53 s on 4 vCPUs (AMD EPYC).", "Together these used 18 vCPU-minutes."]}}